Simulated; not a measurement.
{"property": "adsorption energy", "adsorbate": "AlMe3", "adsorbate_name": "trimethylaluminium", "adsorbate_formula": "C3H9Al", "surface": "bare monoclinic HfO₂(-111)", "series": ["Adsorption of the methylaluminium chlorides on bare monoclinic HfO₂(-111), changing the number of Cl", "Adsorption of compounds of Al on bare monoclinic HfO₂(-111), changing the ligands", "Adsorption of the compounds MMe3 on bare monoclinic HfO₂(-111), changing the central atom M", "Adsorption of AlMe3 on bare oxides, changing the oxide", "Adsorption of AlMe3 on bare HfO₂, changing its form and face", "Adsorption of AlMe3 on monoclinic HfO₂(-111), changing how the surface is ended"], "definition": "The energy of the slab with one adsorbate, less those of the relaxed clean slab and the free adsorbate, so that a negative one means binding. It has no zero-point, thermal or spin–orbit term.", "method": "Plane-wave PAW DFT, with a dipole correction and Gaussian smearing of 0.01 eV, extrapolated to none. r²SCAN+rVV10 relaxed the slabs at a cutoff of 570 eV with the Γ point. rev-vdW-DF2, RPBE-D3, HSE06-D3 and ωB97M-V are self-consistent single points on those structures, at 510 eV (570 for ωB97M-V). D3 is the dftd3 library's, with zero damping for RPBE and Becke–Johnson damping for HSE06. The free adsorbate is in a box, at Γ, relaxed from a conformer that the learned potential OrbMol chose. The DFT code's cutoffs are the middle of a smooth edge, and its single points have its search for lower electronic states. The slab's runs have no spin, and that with the adsorbate was tested for a magnetic state.", "slab": "The slab was cut from the bulk crystal, with 3 trilayers, of which the lowest is held. Its back is bare and relaxed. Its cell has 72 O and 36 Hf, and one adsorbate on one side, which is 0.76 per nm².", "search": "The learned potential PET-MAD with D3 and another learned potential proposed poses from 240 starts and 72 further moves. DFT took a few steps in 10 trials, and went on to relax 4. The search was for the whole molecule, and didn't look for its reactions, whose products may lie much lower. Starts were put in contact, so a barrier may lie between the gas and a structure here.", "known_errors": "Against 25 measured energies of small molecules on bare MgO, TiO₂ and ZnO, r²SCAN+rVV10 passed our check. It missed them by 0.12 eV on average (20% of their mean), always binding too strongly, and changes between like cases by 0.08 eV (23%). The other methods' errors in the energies were 9% in rev-vdW-DF2, 17% in RPBE-D3, 24% in HSE06-D3 and 19% in ωB97M-V. None of those adsorbates had Al, so this case counts as unchecked. In 76 adsorptions of molecules on silicon and, less often, its oxide and nitride, mostly weak ones, the mean differences from our values corrected to CCSD(T) were 8% (0.05 eV) for r²SCAN+rVV10, 10% for rev-vdW-DF2, 12% for ωB97M-V, 15% for RPBE-D3 and 17% for HSE06-D3. In 70 random cases, two searches that were at least as thorough as this one differed by over 0.05 eV in five (by up to 1.2 eV, or about 50%), and in a sixth only one of them found a minimum with the molecule whole. So a lower structure is missed in a few per cent or more. In 25 cases, 1.3 to 2 times the area moved the energy by 0.02 eV on average (1%), and 0.19 at most. In 27 cases on nine crystalline faces, a slab half as thick again moved it by 0.01 eV on average (1%) and 0.08 at most, but on rutile TiO₂(110) the thickness moved it by up to 0.3 eV (12%).", "notes": ["The energies count from a single molecule, but its vapour can be largely dimers or larger clusters, from which it would bind less strongly."], "adsorption_energy_eV": {"r²SCAN+rVV10": -2.38, "rev-vdW-DF2": -1.98, "RPBE-D3": -1.87, "HSE06-D3": -2.49, "ωB97M-V": -2.42}, "agreement": "The 5 functionals agree on the sign. They span 0.62 eV, or 26% of r²SCAN+rVV10's value.", "the_same_from_half_of_Al2Me6_eV": {"r²SCAN+rVV10": -1.82, "rev-vdW-DF2": -1.54, "RPBE-D3": -1.46, "HSE06-D3": -1.97, "ωB97M-V": -1.93}, "log10_of_the_desorption_rate_per_s": {"about": "Only an estimate, which takes the binding energy for the barrier. Its prefactor of 1e16 per second is assumed, and could be off by two or three powers of ten. Each 0.1 eV of error in the energy is about another, and r²SCAN+rVV10 mostly binds too strongly, so the true rate is probably higher, and may lie outside the range. A reaction may come first.", "150 °C": {"r²SCAN+rVV10": -12, "range_over_the_functionals": [-14, -6]}, "300 °C": {"r²SCAN+rVV10": -5, "range_over_the_functionals": [-6, 0]}}, "in_r²SCAN+rVV10": {"geometry": {"about": "A bond here is a distance within 0.4 Å of the sum of two covalent radii, or 0.3 Å with H.", "binding": "Its Al is bonded to 1 O of the surface; 1 of its C is bonded to 1 Hf of the surface.", "bonds_to_the_surface": {"adsorbate Al (which had bonds to 3 C) to surface O (which had bonds to 2 Hf)": {"ang": [1.79], "bond_index_ICOBI": [0.54]}, "adsorbate C (which had bonds to 1 Al and 3 H) to surface Hf (which had bonds to 6 O)": {"ang": [2.52], "bond_index_ICOBI": [0.36]}}, "height_of_its_lowest_C_over_the_outermost_O_ang": 1.62, "its_most_changed_bonds_free_and_adsorbed_ang": {"Al–C": [[1.953, 2.101], [1.953, 1.995], [1.953, 1.958]], "C–H": [[1.092, 1.103], [1.095, 1.102], [1.095, 1.099], [1.092, 1.095]]}, "angles_free_and_adsorbed_deg": {"at its bonded Al": [[120.0, 120.0, 120.0], [105.8, 110.1, 117.5]]}, "largest_move_in_the_slab_but_for_H_ang": {"Hf": 0.12}, "shortest_distance_to_its_periodic_images_ang": 7.02}, "parts_of_the_energy_eV": {"straining_the_slab": 0.55, "straining_the_adsorbate": 0.96, "joining_the_two_in_those_shapes": -3.89}, "rVV10's_term_within_the_whole_eV": -0.41, "bader_charges_e": {"net_on_the_adsorbate's_atoms": 0.13, "at_its_closest_bonds_before_and_after": {"adsorbate Al (which had bonds to 3 C)": [2.35, 2.44], "surface O (which had bonds to 2 Hf)": [-1.25, -1.47], "adsorbate C (which had bonds to 1 Al and 3 H)": [-0.75, -0.72], "surface Hf (which had bonds to 6 O)": [2.69, 2.71]}}, "dipole_of_the_free_adsorbate_debye": 0.0, "shift_of_the_vacuum_level_on_adsorption_eV": 0.23, "structure": {"about": "In Å, from the slab's nearest atom, with z along the outward normal.", "cell_ang": [[11.87, 0.0, 0.0], [-4.945, 11.033, 0.0], [0.0, 0.0, 30.0]], "adsorbate": ["Al -0.63 -0.34 1.64", "C 0.56 0.36 3.03", "H 0.13 0.31 4.03", "H 0.83 1.41 2.85", "H 1.50 -0.20 3.07", "C -1.23 -2.23 1.82", "H -1.37 -2.54 2.87", "H -0.52 -2.95 1.40", "H -2.22 -2.41 1.37", "C -2.28 0.95 1.60", "H -2.53 0.38 2.51", "H -2.07 1.96 1.95", "H -3.27 0.99 1.11"], "nearest_atoms_of_the_slab": ["O 0.00 0.00 0.00", "Hf -1.67 0.99 -0.84", "O -2.75 2.89 -0.52", "O -2.79 -0.96 -0.66", "Hf -2.21 -2.98 -1.15", "O -0.18 -2.42 -1.23", "O -0.97 -4.74 -0.95", "O -3.41 -4.54 -0.47", "O -3.44 1.06 -2.15", "Hf -4.67 -0.53 -1.48", "O -0.32 2.60 -0.91", "O -5.80 1.26 -1.18", "Hf 0.93 -4.20 -1.48", "Hf -4.62 2.94 -1.46", "Hf 1.04 -0.79 -1.55", "O -5.69 3.74 -0.03", "O 2.86 -0.85 -0.49"]}}, "orbital_levels_from_the_vacuum_eV": {"about": "A thin slab's edges differ from a thick crystal's, and may be those of either face. An empty level within 1.2 eV of the vacuum is left out.", "r²SCAN+rVV10": {"clean_slab_over_the_whole_zone": {"highest_filled": -6.84, "lowest_empty": -2.36}, "free_adsorbate": {"highest_filled": -6.51}, "clean_slab_on_the_mesh": {"highest_filled": -6.86, "lowest_empty": -2.3}, "with_the_adsorbate_on_the_mesh": {"highest_filled": -6.31, "lowest_empty": -2.54, "shares_of_those_on_the_adsorbate": [0.93, 0.01]}}, "HSE06": {"clean_slab_over_the_whole_zone": {"highest_filled": -7.52, "lowest_empty": -1.91}, "free_adsorbate": {"highest_filled": -7.15}, "with_the_adsorbate_on_the_mesh": {"highest_filled": -6.9, "lowest_empty": -2.12, "shares_of_those_on_the_adsorbate": [0.93, 0.02]}}}, "runs_below": "They are those on the slab with its adsorbate, and any that ran out of memory. The references' had like inputs, and are left out with their warnings. The first steps were stopped after six on purpose, which the DFT code can call a failure.", "run_times": ["relaxations with a learned potential, and not DFT, 2 runs (121 atoms): 1 to 42 s each on one shared H100.", "anneals by molecular dynamics, and relaxations with a learned potential, and not DFT (121 atoms): 29 s on one shared H100.", "search for poses with the learned potential PET-MAD-S 1.6.0 and D3 (121 atoms): 1,238 s on 16 vCPUs (AMD EPYC).", "r²SCAN+rVV10 first steps from several poses in the DFT code, 3 runs (121 atoms): 220 to 442 s each on 8 vCPUs (AMD EPYC).", "r²SCAN+rVV10 relaxation, 4 runs (121 atoms): 45 to 287 s each on 8 vCPUs (AMD EPYC).", "run in the DFT code that needed more memory, 3 runs: 50 to 225 s each on 8 vCPUs (AMD EPYC).", "r²SCAN+rVV10 single point, 2 runs (121 atoms): 113 to 201 s each on 16 vCPUs (AMD EPYC).", "rev-vdW-DF2 and RPBE single points (121 atoms): 52 s on 8 vCPUs (AMD EPYC).", "HSE06 single point (121 atoms): 20 s on one H100.", "ωB97M-V single point (121 atoms): 44 s on one H200."]}